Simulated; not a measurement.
{"formula": "Cu2GaAlSe2S2", "space_group": "C2", "property": "self-trapping of a carrier as a small polaron", "of": {"carrier": "electron"}, "method": {"name": "r²SCAN supercell at one k-point, searched from several distortions in PBEsol, with the carrier's self-interaction avoided by taking its energy from an orbital of the distorted, neutral cell and its forces from a run with a twentieth of it, and corrected for the cell's size", "program": "VASP 6.6.1, with our DFT code for the permittivities, and pydefect 0.10.1 for the correction", "known_error": "In 34 cases in oxides and halides, of which only three were free holes, it agreed with measurement on whether a carrier traps itself."}, "notes": ["A starting distortion around a single atom was calculated for Ga and Cu, and for no other element.", "Only a few of the crystal's bonds and sites were distorted, so a trap elsewhere isn't ruled out.", "The remaining notes are on the crystal's structure and ground state.", "r²SCAN puts Cu's and Ag's filled d levels too high, so such a compound's gap is typically 0.6 to 1.1 eV too narrow, and can close."], "values": {"trapping_energy_eV": 0.0}, "structure": {"cell": {"a": 7.705, "b": 10.788, "c": 5.462, "beta": 135.1}, "sites": [["Cu", "2a", 0, 0, 0], ["Cu", "2b", 0, 0.2795, 0.5], ["Ga", "2a", 0, 0.5131, 0], ["Al", "2b", 0, 0.7711, 0.5], ["Se", "4c", 0.2442, 0.1417, 0.9971], ["S", "4c", 0.249, 0.8897, 0.5072]], "relaxed_in": "r²SCAN", "starting_structure": "a calculated one from the Materials Project"}, "ground_state": {"method": "r²SCAN", "program": "our DFT code", "energy_above_hull_meV_per_atom": 30, "magnetic_order": "none"}, "notes_on_the_results": {"notes": ["The supercell has 48 atoms, and its images lie 10.2 Å apart. In that cell, at one mean-value k-point, away from Γ, VASP relaxed three starting distortions with PBEsol, in which none bound the electron, and then the likeliest of them with r²SCAN. In r²SCAN, at that k-point, the undistorted cell's lowest empty orbital is 29% on Ga, 27% on S, 23% on Se and 18% on Cu, counting only what lies within spheres about the atoms, which would miss much of it if it is s-like.", "No self-trapped electron was found. Held on a single Ga (one with 2 S and 2 Se neighbours), it costs 0.47 eV more than a free electron at the conduction-band bottom, and is on the verge of spreading out. So the trapping energy is given as 0. A large polaron, wider than the cell, isn't ruled out."]}, "run_times": {"this_property": ["Our DFT code, r²SCAN single point (8 atoms, 75 k-points): 11 s on 4 vCPUs (Intel Xeon 6975P-C).", "Our DFT code, r²SCAN DFPT Γ-point phonons, permittivity and Born charges with their ground state (8 atoms, 128 k-points, further k-points of its own for the field's response): 93 s on 16 vCPUs (AMD EPYC).", "pydefect, finite-size charge corrections, 2 runs: 3 to 4 s each on 4 vCPUs (AMD EPYC)."]}}